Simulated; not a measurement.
{"formula": "C6H18Cl4P2Si", "space_group": "P2_1/c", "property": "electric field gradients and quadrupole couplings", "method": {"name": "r²SCAN+rVV10", "program": "dft", "known_error": "In our tests on 74 crystals, 83 quadrupole couplings of various elements lay typically 10% from the measured ones, and within 25% four times in five, though small ones can be far off."}, "notes": ["The gradients are for atoms at rest. Vzz is the tensor's principal value of largest size. A coupling is the size of eQVzz/h, for the isotope's tabulated quadrupole moment Q (Stone, IAEA, INDC(NDS)-0833, 2021). A site's number counts its element's sites in the structure's order.", "Our tests had no ²H. Where water or a CH₃, NH₃ or NH₄ group turns, a measured coupling is an average, and can be far smaller.", "The remaining notes are on the crystal's structure and ground state.", "In a crystal of molecules, the gap in r²SCAN+rVV10 was typically 35 to 45% narrower than by G₀W₀ in our tests."], "values": {"sites": {"Si": {"Vzz_1e21_V_per_m2": -4.44, "asymmetry": 0.17}, "C1": {"Vzz_1e21_V_per_m2": 1.18, "asymmetry": 0.17}, "C2": {"Vzz_1e21_V_per_m2": 1.01, "asymmetry": 0.24}, "C3": {"Vzz_1e21_V_per_m2": 1.09, "asymmetry": 0.55}, "P": {"Vzz_1e21_V_per_m2": -4.2, "asymmetry": 0.01}, "H1": {"Vzz_1e21_V_per_m2": 2.76, "asymmetry": 0.03, "isotope": "2H", "quadrupole_coupling_size_MHz": 0.191, "highest_NQR_line_MHz": 0.144}, "H2": {"Vzz_1e21_V_per_m2": 2.76, "asymmetry": 0.03, "isotope": "2H", "quadrupole_coupling_size_MHz": 0.191, "highest_NQR_line_MHz": 0.145}, "H3": {"Vzz_1e21_V_per_m2": 2.83, "asymmetry": 0.01, "isotope": "2H", "quadrupole_coupling_size_MHz": 0.195, "highest_NQR_line_MHz": 0.147}, "H4": {"Vzz_1e21_V_per_m2": 2.84, "asymmetry": 0.02, "isotope": "2H", "quadrupole_coupling_size_MHz": 0.196, "highest_NQR_line_MHz": 0.148}, "H5": {"Vzz_1e21_V_per_m2": 2.85, "asymmetry": 0.01, "isotope": "2H", "quadrupole_coupling_size_MHz": 0.197, "highest_NQR_line_MHz": 0.148}, "H6": {"Vzz_1e21_V_per_m2": 2.76, "asymmetry": 0.02, "isotope": "2H", "quadrupole_coupling_size_MHz": 0.191, "highest_NQR_line_MHz": 0.144}, "H7": {"Vzz_1e21_V_per_m2": 2.79, "asymmetry": 0.02, "isotope": "2H", "quadrupole_coupling_size_MHz": 0.193, "highest_NQR_line_MHz": 0.146}, "H8": {"Vzz_1e21_V_per_m2": 2.82, "asymmetry": 0.02, "isotope": "2H", "quadrupole_coupling_size_MHz": 0.195, "highest_NQR_line_MHz": 0.147}, "H9": {"Vzz_1e21_V_per_m2": 2.72, "asymmetry": 0.02, "isotope": "2H", "quadrupole_coupling_size_MHz": 0.188, "highest_NQR_line_MHz": 0.142}, "Cl1": {"Vzz_1e21_V_per_m2": 17.0, "asymmetry": 0.21, "Vzz_axis": "towards a neighbouring Si", "isotope": "35Cl", "quadrupole_coupling_size_MHz": 33.7, "highest_NQR_line_MHz": 17.0}, "Cl2": {"Vzz_1e21_V_per_m2": 17.7, "asymmetry": 0.2, "Vzz_axis": "towards a neighbouring Si", "isotope": "35Cl", "quadrupole_coupling_size_MHz": 34.9, "highest_NQR_line_MHz": 17.6}}}, "structure": {"cell": {"a": 6.467, "b": 8.185, "c": 12.97, "beta": 101.86}, "sites": [["Si", "2a", 0, 0, 0], ["C", "4e", -0.0018, 0.1367, 0.635], ["C", "4e", 0.3328, 0.1476, 0.2284], ["C", "4e", 0.3573, 0.1766, 0.5379], ["P", "4e", 0.1791, 0.2125, 0.1029], ["H", "4e", 0.0756, 0.6839, 0.8028], ["H", "4e", 0.0864, 0.0259, 0.6625], ["H", "4e", 0.1222, 0.6109, 0.935], ["H", "4e", 0.2302, 0.0786, 0.2695], ["H", "4e", 0.2728, 0.1417, 0.4594], ["H", "4e", 0.3943, 0.2546, 0.275], ["H", "4e", 0.4124, 0.0672, 0.5837], ["H", "4e", 0.4624, 0.0702, 0.216], ["H", "4e", 0.4903, 0.2541, 0.5303], ["Cl", "4e", 0.1845, 0.6928, 0.6039], ["Cl", "4e", 0.2344, 0.5036, 0.3961]], "relaxed_in": "r²SCAN+rVV10", "starting_structure": "a measured one from the Crystallography Open Database"}, "ground_state": {"method": "r²SCAN+rVV10", "program": "dft", "energy_above_hull_meV_per_atom": 3, "magnetic_order": "none"}, "notes_on_the_results": {"notes": ["By Löwdin's projections, Cl1's p orbital along the axis of Vzz holds 1.63 electrons, and the two across it 1.94 each on average; Cl2's p orbital along the axis of Vzz holds 1.61 electrons, and the two across it 1.94 each on average. These counts move charge from anions to cations, so they compare only between sites with like neighbours, and to about 0.03 electron. In our tests such counts followed large changes of a gradient, but not always those of about 10%."]}, "run_times": {"this_property": ["r²SCAN+rVV10 single point with electric field gradients (62 atoms, 75 k-points): 17 s on 16 vCPUs (AMD EPYC).", "r²SCAN+rVV10 single point (62 atoms, 75 k-points): 26 s on 16 vCPUs (AMD EPYC).", "Together these used 11 vCPU-minutes."]}}